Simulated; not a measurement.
{"formula": "RbCoRhS3", "space_group": "P2_1/m", "property": "magnetic ground state among collinear orders", "method": {"name": "r²SCAN", "program": "dft", "known_error": "On insulators without a U in our tests, it told rightly whether a magnet has a net moment or is an antiferromagnet in 124 of 135, missed measured ordered moments by 0.4 μB on average, and gave an order to 9 of 22 that really have none. Its competing phases and elements may have used any of our builds. Put on one zero, their energies agreed within 0.13 meV per atom in nine of ten, but about one magnetic run in fifty ended in another state."}, "notes": ["The moments are spins alone, and a site's is that within a sphere whose radius is about 0.4 of its atom's shortest bond.", "A label such as S1 counts that element's sites, in the structure's order.", "r²SCAN's large moments can open a gap in a chalcogenide or pnictide of Fe, Co or Ni that is really a metal, as FeSe is, though a real gap may also be over twice as wide."], "caution": "Some of these results are doubtful; see the notes after them.", "values": {"magnetic_order": "antiferromagnetic", "kind_of_order_is_decided_in_this_method": true, "net_moment_μB_per_formula_unit": 0.0, "site_moments_μB": {"Co": [2.13, -2.13], "S1": [0.1, -0.1], "S3": [0.05, -0.05]}, "list_of_orders": [{"order": "spins opposed in 1/4 of the Co–Co pairs at 2.49 Å, 1/4 at 8.05 Å and 3/4 at 8.16 Å", "energy_meV_per_magnetic_atom": -23}, {"order": "the ground state's order (spins opposed in half of the Co–Co pairs at 2.49 Å, half at 8.05 Å and half at 8.16 Å)", "energy_meV_per_magnetic_atom": -10.0}, {"order": "spins opposed in none of the Co–Co pairs at 2.49 Å, none at 8.05 Å and all at 8.16 Å", "energy_meV_per_magnetic_atom": -0.2}, {"order": "parallel spins", "energy_meV_per_magnetic_atom": 0}, {"order": "spins opposed in all of the Co–Co pairs at 2.49 Å, none at 8.05 Å and all at 8.16 Å", "energy_meV_per_magnetic_atom": 104}]}, "structure": {"cell": {"a": 8.352, "b": 3.648, "c": 9.323, "beta": 115.1}, "sites": [["Rb", "2e", 0.2346, 0.25, 0.2524], ["Co", "2e", 0.0846, 0.25, 0.5998], ["Rh", "2e", 0.6715, 0.25, 0.1511], ["S", "2e", 0.1354, 0.25, 0.8548], ["S", "2e", 0.5226, 0.25, 0.8723], ["S", "2e", 0.7784, 0.25, 0.4425]], "relaxed_in": "r²SCAN", "starting_structure": "a calculated one from the Alexandria database"}, "ground_state": {"method": "r²SCAN", "program": "dft", "energy_above_hull_meV_per_atom": 12}, "notes_on_the_results": {"notes": ["By their coarse meshes of k-points, the list's energies can be several meV off.", "Spins are opposed in half of the Co–Co pairs at 2.56 Å and in all at 3.65 Å. The spins form alternating (012) layers, 2.8 Å apart.", "This is the lowest state found from 11 collinear starts. The list's distances and energies, per Co, are from rougher runs with fewer k-points, on the structure relaxed from parallel spins. With the two compared states relaxed and with the full k-points, this state lies 53 meV per Co below parallel spins. The order that is lowest in the list ends 3.8 meV per Co above this one. The list leaves out further states, from +2.2 up. In the list, the states at −0.2 and 0 are metals.", "By our own fit to the orders' energies, the couplings compete. So a non-collinear order, which this search leaves out, may be lower on the undistorted crystal, although this order's distortion can make up for that.", "In its magnetic order, a distortion strains the crystal by up to 1.4% and shifts atoms by up to 0.06 Å, which is averaged out in the structure that is given."]}}